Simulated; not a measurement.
{"formula": "CaCu4As2", "space_group": "R-3m", "property": "Seebeck coefficient against doping and temperature", "of": {"carriers": "holes"}, "method": {"name": "Boltzmann equation at a constant relaxation time, on HSE06's bands with spin–orbit coupling, as our own script fitted them to its levels and r²SCAN's", "program": "The DFT code and BoltzTraP2 26.3.1", "known_error": "In our tests on five undoped semimetals at 300 K, it had the wrong sign in two, and missed the measured coefficients by 8 to 79 μV/K, while it gave another, Fe₂VAl, a false gap of about 1 eV. In later tests with the DFT code on ScAs and WSi₂, whose bands overlap by over 1 eV, it had the right signs, and missed their small coefficients by up to 7 μV/K. Our only test on a doped crystal whose bands overlap by over 0.1 eV in r²SCAN was Cu₃SbSe₄, which is really a semiconductor, and there it missed measured coefficients by up to 370 μV/K."}, "notes": ["Each mass is that of one parabolic band with as many holes and the same conductivity or Seebeck coefficient. Those are of the holes alone, and count the undoped crystal's own among them.", "The values without an axis are for grains of all orientations side by side.", "While one sign of carrier conducts, the coefficient depends on how the relaxation time changes with energy, and not on its length. The second set of values has scattering in proportion to the density of states, which in doped crystals missed measurements by more, nearly always falling short, and sometimes had the wrong sign. Among undoped semimetals it had the measured sign in CoSi, NbP, NbAs, TaAs and ScAs, but on r²SCAN's bands not in Fe₂VAl.", "Doping only moves the Fermi level in the static crystal's bands, which is crude at 10²¹ per cm³. Phonon drag and polarons are left out, and whether the crystal can be so doped or so heated isn't calculated.", "The remaining notes are on the crystal's structure and ground state.", "A real form can lie above another if it is made at high pressure or temperature. DFT can also misrank two forms, as r²SCAN puts rutile above anatase, and hcp Co above bcc."], "caution": "Some of these results are doubtful; see the notes after them.", "structure": {"cell": {"a": 4.119, "c": 22.651}, "sites": [["Ca", "3a", 0, 0, 0], ["Cu", "6c", 0, 0, 0.1449], ["Cu", "6c", 0, 0, 0.4386], ["As", "6c", 0, 0, 0.2523]], "relaxed_in": "r²SCAN", "starting_structure": "a calculated one from the Materials Project"}, "values": {"net_doping_per_cm3": [1e+18, 1e+19, 1e+20, 1e+21], "seebeck_coefficient_microvolt_per_K": {"300 K": [-12, -12, -13, -12], "600 K": [-21, -21, -21, -19], "900 K": [-26, -26, -26, -20]}, "seebeck_coefficient_with_scattering_by_density_of_states_microvolt_per_K": {"300 K": [-10, -10, -9, 15], "600 K": [-7, -7, -5, 17], "900 K": [-6, -6, -4, 8]}, "seebeck_coefficient_by_axis_microvolt_per_K": {"a": {"300 K": [-4, -4, -5, -3], "600 K": [-6, -6, -6, -3], "900 K": [-5, -5, -5, 0]}, "c": {"300 K": [-34, -34, -36, -63], "600 K": [-63, -63, -66, -104], "900 K": [-84, -84, -87, -123]}}, "conductivity_over_relaxation_time_1e18_per_ohm_m_s": {"300 K": [180, 180, 170, 140], "600 K": [180, 170, 170, 140], "900 K": [170, 170, 170, 150]}, "conductivity_over_relaxation_time_by_axis_1e18_per_ohm_m_s": {"a": {"300 K": [200, 200, 190, 180], "600 K": [190, 190, 190, 180], "900 K": [190, 190, 190, 190]}, "c": {"300 K": [140, 140, 130, 63], "600 K": [140, 140, 130, 65], "900 K": [140, 140, 130, 71]}}, "undoped_seebeck_coefficient_microvolt_per_K": {"300 K": -12, "600 K": -21, "900 K": -26}, "undoped_seebeck_coefficient_with_scattering_by_density_of_states_microvolt_per_K": {"300 K": -10, "600 K": -7, "900 K": -6}, "undoped_seebeck_coefficient_by_axis_microvolt_per_K": {"a": {"300 K": -4, "600 K": -6, "900 K": -5}, "c": {"300 K": -34, "600 K": -63, "900 K": -84}}, "undoped_conductivity_over_relaxation_time_1e18_per_ohm_m_s": {"300 K": 180, "600 K": 180, "900 K": 170}, "undoped_conductivity_over_relaxation_time_by_axis_1e18_per_ohm_m_s": {"a": {"300 K": 200, "600 K": 190, "900 K": 190}, "c": {"300 K": 140, "600 K": 140, "900 K": 140}}, "undoped_carriers_of_each_sign_per_cm3": {"300 K": 1e+21, "600 K": 1e+21, "900 K": 1e+21}, "fermi_level_below_the_valence_band_top_eV": {"300 K": [0.53, 0.53, 0.54, 0.65], "600 K": [0.53, 0.53, 0.54, 0.66], "900 K": [0.54, 0.54, 0.55, 0.67]}, "conductivity_mass_in_electron_masses": {"300 K": [0.33, 0.33, 0.33, 0.35], "600 K": [0.33, 0.33, 0.33, 0.36], "900 K": [0.34, 0.34, 0.34, 0.38]}, "seebeck_mass_in_electron_masses": {"300 K": [0.51, 0.51, 0.5, 0.4], "600 K": [0.51, 0.51, 0.5, 0.4], "900 K": [0.51, 0.51, 0.5, 0.45]}, "overlap_of_these_bands_eV": 0.8}, "ground_state": {"method": "r²SCAN", "program": "dft", "energy_above_hull_meV_per_atom": 15, "magnetic_order": "none"}, "notes_on_the_results": {"notes": ["The bands are r²SCAN's, corrected by a fit to HSE06's own levels at 54 k-points. Near the edges the fit misses a point that is left out of it by about 9 meV, on average.", "The bands have an overlap of 0.80 eV, against an overlap of 0.93 eV in r²SCAN with spin–orbit coupling. A narrow gap or an overlap can change much with the method, and these results with it. HSE06 was made self-consistent on a thin k-mesh, which can widen a narrow gap by about 0.05 eV.", "Within 0.3 eV of their top, the valence bands have maxima at Γ (one valley) and at Γ (one valley, 0.10 eV lower).", "BoltzTraP2 interpolated the bands from 786 k-points that symmetry leaves distinct, and misses further points in and around the overlap by about 1 meV.", "If the real crystal has a gap, even HSE06 may leave it too narrow or closed, since the structure was relaxed without one, which can move the bonds that set it.", "The undoped crystal's own electrons and holes change the coefficient by 10 μV/K or more up to 10²¹ per cm³ at 300 K, up to 10²¹ at 600 K and up to 10²¹ at 900 K, and the second set's often at heavier doping and lower temperature too. Those values, of which some even have their sign reversed, hang on the overlap, and on giving electrons and holes the same relaxation time.", "The undoped values hang on the overlap, and the coefficient above all on the assumption that electrons and holes have the same relaxation time.", "No doping that was calculated gives the coefficient the carriers' own sign, so they have no power factor.", "The remaining notes are on the crystal's structure and ground state.", "The crystal lies 15 meV per atom above another structure of this formula, one built by analogy with a form of CaCu₄P₂, in space group P4_2/mnm."]}, "run_times": {"this_property": ["r²SCAN+SOC single point with band energies, 12 runs (7 atoms, 500 k-points): from 13 s (bands at 32 k-points) to 45 s (bands at 129 k-points) on 16 vCPUs (AMD EPYC), summing to 4.8 min.", "Gaussian-process model of a hybrid's correction to the bands, 4 runs: 1 to 2 s each on 4 vCPUs (Intel Xeon), summing to 7 s.", "HSE06+SOC single point with band energies, 3 runs (7 atoms, 32 k-points, light settings): from 4.7 min (bands at 14 k-points) to 5.3 min (bands at 18 k-points) on 16 vCPUs (AMD EPYC), summing to 15 min.", "BoltzTraP2, band interpolation and Boltzmann transport (7 atoms, 7 bands, 786 irreducible k-points): 36 s on 4 vCPUs (Intel Xeon).", "BoltzTraP2, band interpolation and search for valleys (7 atoms, 7 bands, 786 irreducible k-points): 29 s on 4 vCPUs (Intel Xeon).", "Together these used 5.3 vCPU-hours."]}}